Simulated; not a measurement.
{"defect": "a vacancy of Ga", "place": "5.4 Å into the In₀.₅Ga₀.₅As from interface 1, the upper As-terminated (001) face of In₀.₅Ga₀.₅As under Al₂O₃", "stack": "Al₂O₃ on As-terminated In₀.₅Ga₀.₅As(001)", "series": ["the Ga vacancy in a stack of Al₂O₃ on As-terminated In₀.₅Ga₀.₅As(001), by its depth at interface 1, the upper As-terminated (001) face of In₀.₅Ga₀.₅As under Al₂O₃"], "model": "The clean cell has 247 atoms and is 11.8 × 11.7 Å in the plane. It repeats 20 Å of In₀.₅Ga₀.₅As and 12 Å of amorphous Al₂O₃, with no vacuum. The cell is a periodic stack of 20 Å of In₀.₅Ga₀.₅As(001), at its own r²SCAN lattice in the plane, and 12 Å of amorphous Al₂O₃, of about 3.2 g/cm³. The alloy is ordered, with In and Ga in alternate planes that are normal to the interface. The channel's two faces have 13 As–Al and 4 As–H bonds, and 4 As–As between their own atoms. The film has just enough oxygen to close every shell. The learned potentials NEP89 and PET-MAD melted the film and cooled it over about 110 ps, with restraints that kept the faces' chosen bonds, the layers and a small dipole, and kept it from crystallising. It was chosen from several such quenches for a clean gap and a weak field in the channel, in r²SCAN. r²SCAN made and undid 12 defects in it, to let it settle, and relaxed its atoms and its period. A real interface has many local structures, and this is only one model. Its faces' As was allowed to bond to the film's metal but not to O, which sets a large dipole. Seven As atoms there are threefold. In HSE06 the film's bands, and probably its defects' levels with them, lie 1.7 eV lower against the channel than on a cation-terminated (001) face, and the barrier for electrons is 1.1 eV in place of 2.8. Measured barriers are nearer the latter.", "method": "Plane-wave PAW DFT in our DFT code, with waves that fade out about a cutoff of 510 eV and end at 561, the one k-point (¼, ¼, ¼) and 0.01 eV of Gaussian smearing. The meta-GGA r²SCAN and the screened hybrid HSE06 each relaxed all the atoms, at a fixed lattice. The learned potential PET-MAD, which knows no charge, relaxed 70 starts near this site and proposed 32 forms. Rough neutral single points, and then the relaxed states' orbitals, suggested which charges could be stable with the Fermi level between about -0.2 and 1.1 eV on HSE06's scale below. No charge past ±4 was tried, nor past ±2 in a cell that differs from the clean one only by an O atom or an added H. r²SCAN relaxed the likeliest forms, and some that were built by rule, with the charge +3, +2, +1, 0, −1, −2 or −3. In each charge that it held, it also relaxed any new form among the lowest two that another learned potential found from those forms and 32 or more distortions. That search had two rounds, whose starts and forms are counted together, repeats included. The second had more and other distortions, and handed up to twice as many forms to r²SCAN. HSE06 relaxed the lowest of them and further starts, with the charge +3, +2, +1, 0, −1, −2 or −3. Each charge's lowest state was then solved again, in every functional, with a free spin and a search for lower electronic states. A charge counts only if it stays at the defect. Its periodic images are removed by this study's own solution of Komsa and Pasquarello's model, with a Gaussian charge and a fitted dipole between layers of calculated permittivity, lined up at the far atoms. As a check, HSE06 relaxed each state again in a cell of twice the area, without that search. A layer's band edges are calculated apart, in the same functional on a k-mesh, and lined up by the potential at its inner atoms. They are the bulk material's, and lack a thin layer's confinement, though a monolayer's are those of the lone sheet. A crystal's have r²SCAN's shift from spin–orbit coupling, which nothing else has, and a glass's lie in the tails of its bands. No energy has vibrations or temperature.", "known_errors": "Against 10 measured levels of dangling bonds at Si and SiC under SiO₂, HSE06 was 0.58 eV off on average (28% of the gap). That failed our check, as it did no better between like cases than predicting no change. On Si its +1/0 levels were on average 0.31 eV too low (28%), and its 0/−1 levels 0.13 eV too high (12%). On SiC those of a C adatom over a second-layer C, which may not be the measured centre, were 2.01 eV too high (62%). Against 46 measured levels of main-group defects in bulk crystals, placed in the middle of such stacks' channels, HSE06 gave a value for 43, and was 0.13 eV off on average (7% of the gap). That missed our marks, but beat predicting no change between like cases. Against 24 measured levels of transition metals placed likewise, HSE06 was 0.18 eV off on average (13% of the gap). That passed our check. Against 9 measured levels in insulators, which are less surely assigned, HSE06 gave a value for 7, and was 0.54 eV off on average (8% of the insulator's calculated gap), mostly too low. That missed our marks, but beat predicting no change between like cases. Against 36 measured valence offsets at insulators, HSE06 was 0.73 eV off on average (36% of their size), mostly too low. That missed our marks, but beat predicting no change between like cases. HSE06's isotropic hyperfine couplings were a median of 22% from 9 measured ones. That missed our marks, but beat predicting no change between like cases. This stack's HSE06 barrier for holes from In₀.₅Ga₀.₅As into amorphous Al₂O₃, as a mean over its interfaces, is 1.17 eV (44%) over one laboratory's measurement. This stack's HSE06 barrier for electrons from the valence edge of In₀.₅Ga₀.₅As into amorphous Al₂O₃, as a mean over its interfaces, is 1.76 eV (52%) under the median of 2 laboratories' measurements. A 4×4 k-mesh moved r²SCAN's formation energies of seven defects by up to 0.03 eV (about 1%) in a stack on Si that is 12 Å wide, and a Si vacancy's by 0.18 eV (about 5%) in one of 11 Å. The search for forms had one round unless the method says two, and it can miss a lower one, above all in a glass. After one round, a harder search put some charge over 0.1 eV lower in r²SCAN in 18 of 70 random defects, by 0.55 eV on average (19% of those formation energies) and up to 1.3. After two, a third round did so in 8 of 50 others, by 0.47 eV on average (23% of those formation energies) and up to 1.0. A state with fewer than two unpaired electrons had our DFT code's light search for lower electronic states, and its standard one lowered none of 180 such states. In 139 defects, VASP's r²SCAN levels on the same structures differed by 0.02 eV on average (0.8% of the first layer's HSE06 gap).", "notes": ["In HSE06's charge +3, +2, +1 and 0 a neighbouring As has moved into the vacant site and left its own, which makes another defect. So a level between such a charge and another joins two different defects.", "A cell of twice the area moves HSE06's energy of charge 0 by +0.16 eV and −1 by +0.26 eV, so the values aren't converged to better than that.", "At a level outside the gap of In₀.₅Ga₀.₅As, one of the two charges would in time give its carrier to those bands. It stays at the defect here, since this thin cell's gap is wider or its own atoms hold it."], "conventions": "Edges, levels and orbitals count from each functional's own valence edge of In₀.₅Ga₀.₅As, where that layer comes nearest to the defect. A formation energy has the Fermi level there, and exchanges atoms with α-Ga. A solid element has its r²SCAN structure, a dense k-mesh, and no spin unless it's Cr, Mn, Fe, Co or Ni. A hybrid's energy for a metal is a doubtful zero, as the program often warned there of an unstable state, and its search lowered Co and Ni by 0.1 to 0.3 eV an atom. Atoms keep their numbers in the clean stack. The near atoms' places count from the defect's centre, with z across the layers. Each is at its periodic image nearest that, so a bond may cross the cell's edge. An IAO charge is an atom's charge in our DFT code's intrinsic atomic orbitals. A distortion includes any shift of whole layers against each other, which so small a cell can exaggerate.", "the_site_in_the_clean_stack_in_HSE06": {"atoms": [{"atom": "Ga76", "bonds_angstrom": ["As 2.448", "As 2.480", "As 2.490", "As 2.536"], "bond_angles_degrees": [102.8, 106.7, 108.3, 110.5, 111.2, 117.2], "iao_charge": 0.1}], "distances_between_its_neighbours_angstrom": [3.9, 3.95, 4.03, 4.07, 4.13, 4.28]}, "band_edges_eV": {"HSE06": {"In₀.₅Ga₀.₅As": {"valence": 0.0, "conduction": 0.52}, "amorphous Al₂O₃": {"valence": -4.06, "conduction": 1.37}}, "HISS": {"In₀.₅Ga₀.₅As": {"valence": 0.0, "conduction": 0.84}, "amorphous Al₂O₃": {"valence": -4.66, "conduction": 1.85}}, "TASK": {"In₀.₅Ga₀.₅As": {"valence": 0.0, "conduction": 0.83}, "amorphous Al₂O₃": {"valence": -3.77, "conduction": 2.35}}, "r²SCAN": {"In₀.₅Ga₀.₅As": {"valence": 0.0, "conduction": 0.19}, "amorphous Al₂O₃": {"valence": -3.41, "conduction": 0.96}}, "G₀W₀ from HSE06, in the bulk crystal, on HSE06's scale, with no like correction to the defect's levels": {"known_error": "G₀W₀'s edges aren't shown to be better than the hybrids'. It has no vertex terms or vibrations, its gap of Si is 1.41 eV, or 26% over the 1.12 measured at room temperature, and a start from r²SCAN made seven crystals' gaps 6 to 15% narrower.", "In₀.₅Ga₀.₅As": {"valence": -0.53, "conduction": 0.14}}}, "lowest held charges as the Fermi level rises through the gap of In₀.₅Ga₀.₅As": {"HSE06": ["+1"], "HISS": ["+3", "+1", "−3"], "TASK": ["+1", "−2", "−3"], "r²SCAN": ["+1"]}, "charge_transition_levels": [{"charges": "+3/+2", "eV": {"HSE06": 0.12, "HISS": 0.3, "TASK": -0.06, "r²SCAN": -0.12}, "against In₀.₅Ga₀.₅As": {"in the gap": ["HSE06", "HISS"], "under the valence edge": ["TASK", "r²SCAN"]}, "in_HSE06": {"both_charges_can_be_the_lowest": false, "mass_weighted_distortion_angstrom_root_u": 8.8, "from the edges of In₀.₅Ga₀.₅As, eV": {"over_valence": 0.12, "under_conduction": 0.4}, "from the edges of amorphous Al₂O₃, eV": {"over_valence": 4.19, "under_conduction": 1.25}, "at the fixed atoms of charge +2": {"vertical_level_eV": -0.28, "relaxation_energy_eV": 0.41}, "eV in a cell of twice the area": 0.2}}, {"charges": "+3/+1", "eV": {"HSE06": -0.1, "HISS": 0.06, "TASK": -0.28, "r²SCAN": -0.31}, "against In₀.₅Ga₀.₅As": {"under the valence edge": ["HSE06", "TASK", "r²SCAN"], "in the gap": ["HISS"]}, "in_HSE06": {"both_charges_can_be_the_lowest": true, "mass_weighted_distortion_angstrom_root_u": 17.6, "note": "The two charges differ in their bonds, so the distortion and any relaxation energy include that rebonding, which may have a barrier.", "from the edges of In₀.₅Ga₀.₅As, eV": {"over_valence": -0.1, "under_conduction": 0.62}, "from the edges of amorphous Al₂O₃, eV": {"over_valence": 3.97, "under_conduction": 1.47}, "eV in a cell of twice the area": -0.02}}, {"charges": "+2/+1", "eV": {"HSE06": -0.31, "HISS": -0.19, "TASK": -0.51, "r²SCAN": -0.5}, "against In₀.₅Ga₀.₅As": {"under the valence edge": ["HSE06", "HISS", "TASK", "r²SCAN"]}, "in_HSE06": {"both_charges_can_be_the_lowest": false, "mass_weighted_distortion_angstrom_root_u": 14.6, "note": "The two charges differ in their bonds, so the distortion and any relaxation energy include that rebonding, which may have a barrier.", "from the edges of In₀.₅Ga₀.₅As, eV": {"over_valence": -0.31, "under_conduction": 0.83}, "from the edges of amorphous Al₂O₃, eV": {"over_valence": 3.75, "under_conduction": 1.69}, "eV in a cell of twice the area": -0.23}}, {"charges": "+1/0", "eV": {"HSE06": 0.84, "HISS": 1.05, "TASK": 0.8, "r²SCAN": 0.57}, "against In₀.₅Ga₀.₅As": {"over the conduction edge": ["HSE06", "HISS", "r²SCAN"], "in the gap": ["TASK"]}, "in_HSE06": {"both_charges_can_be_the_lowest": false, "mass_weighted_distortion_angstrom_root_u": 7.0, "note": "The two charges differ in their bonds, so the distortion and any relaxation energy include that rebonding, which may have a barrier.", "from the edges of In₀.₅Ga₀.₅As, eV": {"over_valence": 0.84, "under_conduction": -0.32}, "from the edges of amorphous Al₂O₃, eV": {"over_valence": 4.9, "under_conduction": 0.53}, "at the fixed atoms of charge 0": {"vertical_level_eV": 0.41, "relaxation_energy_eV": 0.43}, "eV in a cell of twice the area": 0.93}}, {"charges": "+1/−3", "eV": {"HSE06": 0.58, "HISS": 0.76, "TASK": 0.44, "r²SCAN": 0.34}, "against In₀.₅Ga₀.₅As": {"over the conduction edge": ["HSE06", "r²SCAN"], "in the gap": ["HISS", "TASK"]}, "in_HSE06": {"both_charges_can_be_the_lowest": true, "mass_weighted_distortion_angstrom_root_u": 26.8, "note": "The two charges differ in their bonds, so the distortion and any relaxation energy include that rebonding, which may have a barrier.", "from the edges of In₀.₅Ga₀.₅As, eV": {"over_valence": 0.58, "under_conduction": -0.06}, "from the edges of amorphous Al₂O₃, eV": {"over_valence": 4.65, "under_conduction": 0.79}, "eV in a cell of twice the area": 0.58}}, {"charges": "0/−1", "eV": {"HSE06": 0.36, "HISS": 0.54, "TASK": 0.23, "r²SCAN": 0.19}, "against In₀.₅Ga₀.₅As": {"in the gap": ["HSE06", "HISS", "TASK", "r²SCAN"]}, "in_HSE06": {"both_charges_can_be_the_lowest": false, "mass_weighted_distortion_angstrom_root_u": 16.1, "note": "The two charges differ in their bonds, so the distortion and any relaxation energy include that rebonding, which may have a barrier.", "from the edges of In₀.₅Ga₀.₅As, eV": {"over_valence": 0.36, "under_conduction": 0.16}, "from the edges of amorphous Al₂O₃, eV": {"over_valence": 4.43, "under_conduction": 1.01}, "at the fixed atoms of charge −1": {"vertical_level_eV": -0.01, "relaxation_energy_eV": 0.38}, "eV in a cell of twice the area": 0.46}}, {"charges": "−1/−2", "eV": {"HSE06": 0.6, "HISS": 0.7, "TASK": 0.28, "r²SCAN": 0.27}, "against In₀.₅Ga₀.₅As": {"over the conduction edge": ["HSE06", "r²SCAN"], "in the gap": ["HISS", "TASK"]}, "in_HSE06": {"both_charges_can_be_the_lowest": false, "mass_weighted_distortion_angstrom_root_u": 18.5, "note": "The two charges differ in their bonds, so the distortion and any relaxation energy include that rebonding, which may have a barrier.", "from the edges of In₀.₅Ga₀.₅As, eV": {"over_valence": 0.6, "under_conduction": -0.08}, "from the edges of amorphous Al₂O₃, eV": {"over_valence": 4.67, "under_conduction": 0.77}, "at the fixed atoms of charge −2": {"vertical_level_eV": -0.03, "relaxation_energy_eV": 0.63}, "eV in a cell of twice the area": 0.47}}, {"charges": "−2/−3", "eV": {"HSE06": 0.52, "HISS": 0.74, "TASK": 0.45, "r²SCAN": 0.35}, "against In₀.₅Ga₀.₅As": {"over the conduction edge": ["HSE06", "r²SCAN"], "in the gap": ["HISS", "TASK"]}, "in_HSE06": {"both_charges_can_be_the_lowest": false, "mass_weighted_distortion_angstrom_root_u": 4.6, "from the edges of In₀.₅Ga₀.₅As, eV": {"over_valence": 0.52, "under_conduction": 0.0}, "from the edges of amorphous Al₂O₃, eV": {"over_valence": 4.58, "under_conduction": 0.85}, "at the fixed atoms of charge −2": {"vertical_level_eV": 0.82, "relaxation_energy_eV": 0.3}, "at the fixed atoms of charge −3": {"vertical_level_eV": 0.37, "relaxation_energy_eV": 0.15}, "eV in a cell of twice the area": 0.46}}], "U = E(q+1) + E(q−1) − 2E(q), in eV, by q": {"+2": {"HSE06": -0.44, "HISS": -0.49, "TASK": -0.45, "r²SCAN": -0.37}, "+1": {"HSE06": 1.16, "HISS": 1.23, "TASK": 1.31, "r²SCAN": 1.07}, "0": {"HSE06": -0.48, "HISS": -0.5, "TASK": -0.57, "r²SCAN": -0.38}, "−1": {"HSE06": 0.24, "HISS": 0.16, "TASK": 0.05, "r²SCAN": 0.08}, "−2": {"HSE06": -0.08, "HISS": 0.03, "TASK": 0.17, "r²SCAN": 0.08}}, "charge_states": [{"charge": "+3", "formation_energy_eV": {"HSE06": 2.48, "HISS": 2.44, "r²SCAN": 3.08}, "in_HSE06": {"net_spin_moment_mu_B": 0, "atoms": [{"atom": "As84", "bonds_angstrom": {"As66": 2.476, "As67": 2.508, "As81": 2.548}, "bond_angles_degrees": [101.8, 106.5, 106.5], "iao_charge": 0.11, "iao_charge_in_the_clean_stack": -0.17}, {"atom": "As67", "bonds_angstrom": {"As84": 2.508, "Ga60": 2.551, "In75": 2.647, "In59": 2.653}, "bond_angles_degrees": [104.6, 106.4, 107.8, 109.1, 111.1, 117.4], "iao_charge": -0.09, "iao_charge_in_the_clean_stack": -0.17}, {"atom": "As66", "bonds_angstrom": {"As84": 2.476, "Ga58": 2.535, "In77": 2.661, "In63": 2.669}, "bond_angles_degrees": [102.4, 105.7, 106.7, 107.1, 113.7, 119.7], "iao_charge": -0.09, "iao_charge_in_the_clean_stack": -0.17}, {"atom": "As81", "bonds_angstrom": {"As84": 2.548, "Ga90": 2.593, "In73": 2.638, "In91": 2.745}, "bond_angles_degrees": [102.1, 107.4, 108.7, 109.1, 109.7, 119.5], "iao_charge": -0.1, "iao_charge_in_the_clean_stack": -0.18}, {"atom": "In79", "bonds_angstrom": {"As71": 2.57, "As68": 2.573, "As87": 2.579}, "bond_angles_degrees": [113.5, 117.0, 121.7], "iao_charge": 0.4, "iao_charge_in_the_clean_stack": 0.25}, {"atom": "Ga92", "bonds_angstrom": {"As83": 2.449, "As100": 2.467, "As97": 2.568, "As99": 2.615}, "bond_angles_degrees": [89.9, 90.2, 99.6, 109.7, 117.6, 144.8], "iao_charge": 0.12, "iao_charge_in_the_clean_stack": 0.08}, {"atom": "In95", "bonds_angstrom": {"As98": 2.588, "As103": 2.621, "As85": 2.65}, "bond_angles_degrees": [98.0, 112.7, 142.9], "iao_charge": 0.39, "iao_charge_in_the_clean_stack": 0.25}, {"atom": "Al184", "bonds_angstrom": {"O215": 1.718, "O187": 1.744, "O172": 1.776, "O221": 1.801}, "bond_angles_degrees": [90.2, 92.3, 97.0, 113.1, 126.2, 131.3], "iao_charge": 1.38, "iao_charge_in_the_clean_stack": 1.35}], "distances_across_the_defect_angstrom": {"As84–As66": 2.48, "As84–As67": 2.51, "As84–As81": 2.55, "As67–As66": 3.87, "As66–As81": 4.03, "As67–As81": 4.05}, "new_bonds_angstrom": {"As66–As84": 2.48, "As67–As84": 2.51, "As81–As84": 2.55, "Ga92–As97": 2.57}, "broken_bonds_angstrom": {"In79–As84": 4.58, "As84–Ga92": 5.33, "As84–In95": 4.16, "Al184–O214": 2.77}, "largest_move_of_a_host_atom_angstrom": {"within 5 Å": 2.19, "beyond": 1.29}, "localised_orbitals": [{"eV": 0.4, "spin": "both", "filling": 0.0, "share_on_the_near_atoms": 0.61, "largest_shares": {"As84": 0.13, "In95": 0.1, "As81": 0.07, "In79": 0.06}}], "included_correction_for_periodic_images_eV": 0.3, "near_atoms_angstrom": {"As84": [0.25, 0.08, 0.13], "As67": [-1.24, 1.37, -1.42], "As81": [-1.28, -1.37, 1.56], "As66": [1.4, -1.44, -1.43], "In73": [-2.84, -2.82, 0.01], "In75": [-2.84, 2.93, 0.01], "Ga60": [0.12, 2.87, -2.97], "In59": [-2.89, -0.02, -2.97], "Ga58": [0.05, -2.89, -3.01], "In63": [3.01, 0.07, -2.94], "Ga90": [0.14, -3.18, 2.75], "In77": [3.13, -2.82, 0.05], "In91": [-2.91, 0.27, 3.05], "In95": [2.99, -0.03, 3.25], "As65": [-1.3, -4.29, -1.52], "In79": [3.43, 3.36, -0.21], "As68": [1.44, 4.37, -1.49], "As83": [-1.34, 4.62, 1.29], "As98": [1.82, -2.15, 4.16], "As85": [4.64, -1.22, 1.55], "As71": [4.67, 1.53, -1.52], "As99": [-2.0, 2.57, 4.15], "Ga92": [-0.16, 4.26, 3.41], "As103": [3.8, 2.36, 3.94], "As100": [2.06, 4.07, 4.47], "As97": [-0.8, -5.12, 4.18], "As87": [4.82, 4.76, 1.45], "O215": [-0.65, -0.89, 9.02], "O172": [1.65, -2.99, 9.01], "Al184": [0.06, -2.37, 9.51], "O187": [-1.42, -3.2, 9.91], "O221": [0.6, -2.36, 11.23]}}, "change of HSE06's formation energy in a cell of twice the area, eV": -0.08, "higher_forms_without_the_electronic_search": {"r²SCAN": [{"eV_higher": 0.26, "net_spin_moment_mu_B": 0, "new_bonds_angstrom": {"As66–As81": 2.5, "As67–As81": 2.46, "As81–As84": 2.46}, "broken_bonds_angstrom": {"In73–As81": 4.24, "As81–Ga90": 5.03, "As81–In91": 4.94, "Al184–O214": 2.73}}, {"eV_higher": 0.36, "net_spin_moment_mu_B": 0, "new_bonds_angstrom": {"As66–As67": 2.51, "As67–As81": 2.52, "As67–As84": 2.47}, "broken_bonds_angstrom": {"In59–As67": 4.26, "Ga60–As67": 4.73, "As67–In75": 4.3, "Al184–O214": 2.66}}, {"eV_higher": 0.47, "net_spin_moment_mu_B": 0, "new_bonds_angstrom": {"As66–As67": 2.5, "As66–As81": 2.53, "As66–As84": 2.44}, "broken_bonds_angstrom": {"Ga58–As66": 4.58, "In63–As66": 4.55, "As66–In77": 4.48, "Al184–O214": 2.6}}]}}, {"charge": "+2", "formation_energy_eV": {"HSE06": 2.6, "HISS": 2.74, "r²SCAN": 2.95}, "in_HSE06": {"net_spin_moment_mu_B": 1, "atoms": [{"atom": "As84", "bonds_angstrom": {"As66": 2.497, "As81": 2.54, "As67": 2.662}, "bond_angles_degrees": [98.9, 107.1, 107.2], "iao_charge": 0.12, "iao_charge_in_the_clean_stack": -0.17}, {"atom": "As67", "bonds_angstrom": {"Ga60": 2.509, "In75": 2.628, "In59": 2.637, "As84": 2.662}, "bond_angles_degrees": [103.3, 105.8, 108.1, 108.8, 113.5, 116.7], "iao_charge": -0.13, "iao_charge_in_the_clean_stack": -0.17}, {"atom": "As66", "bonds_angstrom": {"As84": 2.497, "Ga58": 2.543, "In77": 2.653, "In63": 2.665}, "bond_angles_degrees": [103.4, 104.6, 106.0, 107.8, 114.1, 119.7], "iao_charge": -0.1, "iao_charge_in_the_clean_stack": -0.17}, {"atom": "As81", "bonds_angstrom": {"As84": 2.54, "Ga90": 2.599, "In73": 2.643, "In91": 2.737}, "bond_angles_degrees": [104.0, 105.5, 107.2, 108.9, 109.4, 121.4], "iao_charge": -0.1, "iao_charge_in_the_clean_stack": -0.18}, {"atom": "In79", "bonds_angstrom": {"As71": 2.574, "As87": 2.579, "As68": 2.581}, "bond_angles_degrees": [113.7, 115.7, 121.1], "iao_charge": 0.38, "iao_charge_in_the_clean_stack": 0.25}, {"atom": "Ga92", "bonds_angstrom": {"As83": 2.463, "As100": 2.476, "As97": 2.543, "As99": 2.615}, "bond_angles_degrees": [89.4, 89.9, 100.9, 109.2, 119.5, 142.6], "iao_charge": 0.11, "iao_charge_in_the_clean_stack": 0.08}, {"atom": "In95", "bonds_angstrom": {"As98": 2.676, "As85": 2.715, "As103": 2.741}, "bond_angles_degrees": [92.1, 102.4, 121.0], "iao_charge": 0.18, "iao_charge_in_the_clean_stack": 0.25}, {"atom": "Al184", "bonds_angstrom": {"O215": 1.719, "O187": 1.745, "O172": 1.776, "O221": 1.81}, "bond_angles_degrees": [89.9, 91.6, 96.7, 111.8, 127.5, 131.2], "iao_charge": 1.38, "iao_charge_in_the_clean_stack": 1.35}], "distances_across_the_defect_angstrom": {"As84–As66": 2.5, "As84–As81": 2.54, "As84–As67": 2.66, "As67–As66": 3.92, "As66–As81": 4.05, "As67–As81": 4.19}, "new_bonds_angstrom": {"As66–As84": 2.5, "As67–As84": 2.66, "As81–As84": 2.54, "Ga92–As97": 2.54}, "broken_bonds_angstrom": {"In79–As84": 4.54, "As84–Ga92": 5.29, "As84–In95": 3.29, "Al184–O214": 2.73}, "largest_move_of_a_host_atom_angstrom": {"within 5 Å": 2.09, "beyond": 1.3}, "hirshfeld_spins": {"In95": 0.23, "As67": 0.15, "As98": 0.08, "As84": 0.06}, "hyperfine_couplings_MHz": [{"atom": "In95", "isotope": "In-115", "isotropic": 1750.4, "principal_values": [1678.0, 1684.4, 1888.8]}, {"atom": "As84", "isotope": "As-75", "isotropic": 1267.1, "principal_values": [1241.4, 1271.6, 1288.3]}, {"atom": "As67", "isotope": "As-75", "isotropic": 338.4, "principal_values": [284.6, 287.2, 443.4]}, {"atom": "As81", "isotope": "As-75", "isotropic": 123.3, "principal_values": [111.5, 115.6, 142.8]}], "localised_orbitals": [{"eV": -0.3, "spin": "up", "filling": 1.0, "share_on_the_near_atoms": 0.55, "largest_shares": {"In95": 0.18, "As67": 0.13, "As84": 0.09, "As98": 0.07}}, {"eV": 0.26, "spin": "down", "filling": 0.0, "share_on_the_near_atoms": 0.59, "largest_shares": {"In95": 0.17, "As67": 0.12, "As84": 0.1, "As98": 0.06}}], "included_correction_for_periodic_images_eV": 0.15, "near_atoms_angstrom": {"As84": [0.32, 0.05, 0.28], "As67": [-1.2, 1.43, -1.4], "As66": [1.46, -1.44, -1.36], "As81": [-1.23, -1.41, 1.67], "In95": [2.52, 0.11, 2.73], "In73": [-2.8, -2.8, 0.05], "In75": [-2.83, 2.93, 0.01], "In59": [-2.84, 0.04, -2.93], "Ga58": [0.08, -2.85, -2.96], "Ga60": [0.1, 2.9, -2.96], "In63": [3.02, 0.08, -2.9], "In91": [-2.9, 0.26, 3.05], "In77": [3.2, -2.83, 0.08], "Ga90": [0.18, -3.23, 2.88], "As65": [-1.28, -4.28, -1.49], "In79": [3.42, 3.33, -0.18], "As68": [1.46, 4.38, -1.49], "As83": [-1.31, 4.6, 1.32], "As98": [1.87, -2.06, 4.15], "As85": [4.61, -1.17, 1.56], "As71": [4.7, 1.54, -1.51], "As99": [-2.01, 2.55, 4.17], "Ga92": [-0.15, 4.25, 3.47], "As103": [3.73, 2.26, 3.92], "As100": [2.1, 4.07, 4.47], "As97": [-0.82, -5.16, 4.21], "As87": [4.83, 4.73, 1.46], "O215": [-0.66, -0.89, 9.03], "O172": [1.66, -3.0, 9.01], "Al184": [0.06, -2.38, 9.49], "O187": [-1.42, -3.21, 9.89], "O221": [0.59, -2.37, 11.22]}}, "change of HSE06's formation energy in a cell of twice the area, eV": -0.01}, {"charge": "+1", "formation_energy_eV": {"HSE06": 2.29, "HISS": 2.55, "r²SCAN": 2.46}, "in_HSE06": {"net_spin_moment_mu_B": 0, "atoms": [{"atom": "As84", "bonds_angstrom": {"As66": 2.491, "As67": 2.52, "As81": 2.548}, "bond_angles_degrees": [102.9, 107.7, 107.8], "iao_charge": 0.14, "iao_charge_in_the_clean_stack": -0.17}, {"atom": "As67", "bonds_angstrom": {"As84": 2.52, "Ga60": 2.547, "In59": 2.639, "In75": 2.66}, "bond_angles_degrees": [105.8, 108.0, 108.3, 108.7, 110.7, 115.0], "iao_charge": -0.1, "iao_charge_in_the_clean_stack": -0.17}, {"atom": "As66", "bonds_angstrom": {"As84": 2.491, "Ga58": 2.523, "In77": 2.676, "In63": 2.677}, "bond_angles_degrees": [101.3, 105.7, 107.4, 109.4, 113.8, 117.7], "iao_charge": -0.1, "iao_charge_in_the_clean_stack": -0.17}, {"atom": "As81", "bonds_angstrom": {"As84": 2.548, "Ga90": 2.6, "In73": 2.625, "In91": 2.735}, "bond_angles_degrees": [105.9, 106.1, 106.2, 109.1, 110.2, 119.3], "iao_charge": -0.11, "iao_charge_in_the_clean_stack": -0.18}, {"atom": "In79", "bonds_angstrom": {"As71": 2.679, "As68": 2.72, "As87": 2.727, "In95": 3.008}, "bond_angles_degrees": [98.3, 98.9, 100.7, 103.6, 107.9, 140.4], "iao_charge": 0.14, "iao_charge_in_the_clean_stack": 0.25}, {"atom": "Ga92", "bonds_angstrom": {"As83": 2.481, "As100": 2.502, "As97": 2.557, "As99": 2.636}, "bond_angles_degrees": [87.1, 89.4, 100.7, 110.8, 120.5, 143.5], "iao_charge": 0.11, "iao_charge_in_the_clean_stack": 0.08}, {"atom": "In95", "bonds_angstrom": {"As103": 2.691, "As85": 2.74, "As98": 2.802, "In79": 3.008}, "bond_angles_degrees": [83.6, 83.9, 97.6, 107.5, 110.0, 165.3], "iao_charge": 0.14, "iao_charge_in_the_clean_stack": 0.25}, {"atom": "Al184", "bonds_angstrom": {"O215": 1.714, "O187": 1.743, "O172": 1.769, "O221": 1.802}, "bond_angles_degrees": [90.8, 91.9, 96.9, 113.2, 127.3, 129.9], "iao_charge": 1.38, "iao_charge_in_the_clean_stack": 1.35}], "distances_across_the_defect_angstrom": {"As84–As66": 2.49, "As84–As67": 2.52, "As84–As81": 2.55, "As67–As66": 3.92, "As66–As81": 4.07, "As67–As81": 4.1}, "new_bonds_angstrom": {"As66–As84": 2.49, "As67–As84": 2.52, "In79–In95": 3.01, "As81–As84": 2.55, "Ga92–As97": 2.56}, "broken_bonds_angstrom": {"In79–As84": 3.89, "As84–Ga92": 5.44, "As84–In95": 3.42, "Al184–O214": 2.87}, "largest_move_of_a_host_atom_angstrom": {"within 5 Å": 2.3, "beyond": 1.31}, "localised_orbitals": [{"eV": 1.05, "spin": "both", "filling": 0.0, "share_on_the_near_atoms": 0.47, "largest_shares": {"As84": 0.11, "As67": 0.07, "As81": 0.04, "As66": 0.04}}], "included_correction_for_periodic_images_eV": 0.03, "near_atoms_angstrom": {"As84": [0.16, 0.02, 0.12], "As67": [-1.29, 1.37, -1.43], "As66": [1.4, -1.48, -1.44], "As81": [-1.36, -1.45, 1.55], "In95": [2.63, 0.55, 2.43], "In79": [2.98, 2.69, 0.35], "In75": [-2.88, 2.9, 0.06], "Ga60": [0.12, 2.88, -2.9], "In73": [-2.91, -2.91, 0.01], "In59": [-2.9, -0.05, -2.97], "Ga90": [0.19, -3.12, 2.79], "Ga58": [0.04, -2.94, -2.99], "In91": [-2.92, 0.27, 3.0], "In63": [3.04, 0.06, -2.89], "In77": [3.14, -2.83, 0.07], "As98": [1.8, -1.68, 3.91], "As68": [1.51, 4.22, -1.36], "As65": [-1.31, -4.35, -1.5], "As83": [-1.32, 4.57, 1.34], "As85": [4.58, -1.15, 1.52], "As71": [4.61, 1.57, -1.45], "As99": [-1.99, 2.55, 4.15], "Ga92": [-0.12, 4.28, 3.49], "As103": [3.81, 2.34, 4.05], "As100": [2.16, 4.14, 4.52], "As97": [-0.8, -5.09, 4.16], "As87": [4.69, 4.56, 1.35], "O215": [-0.64, -0.83, 9.03], "O172": [1.66, -2.95, 9.0], "Al184": [0.09, -2.31, 9.51], "O187": [-1.39, -3.16, 9.89], "O221": [0.62, -2.32, 11.23]}}, "change of HSE06's formation energy in a cell of twice the area, eV": 0.08, "higher_forms_without_the_electronic_search": {"r²SCAN": [{"eV_higher": 0.3, "net_spin_moment_mu_B": 0, "new_bonds_angstrom": {"In59–In75": 2.96, "As66–As67": 2.51, "As67–As81": 2.53, "As67–As84": 2.46}, "broken_bonds_angstrom": {"In59–As67": 3.73, "Ga60–As67": 4.8, "As67–In75": 3.79, "Al184–O214": 2.59}}, {"eV_higher": 0.42, "net_spin_moment_mu_B": 0, "new_bonds_angstrom": {"In63–In77": 2.99, "As66–As67": 2.5, "As66–As81": 2.52, "As66–As84": 2.45}, "broken_bonds_angstrom": {"Ga58–As66": 4.62, "In63–As66": 3.93, "As66–In77": 3.88}}, {"eV_higher": 0.81, "net_spin_moment_mu_B": 0, "new_bonds_angstrom": {"As66–As84": 2.48, "As67–As84": 2.49, "In79–In95": 3.0, "As81–As84": 2.55, "Ga92–As97": 2.55}, "broken_bonds_angstrom": {"In79–As84": 5.09, "As84–Ga92": 6.58, "As84–In95": 4.73, "Al184–O214": 2.86}}, {"eV_higher": 1.1, "net_spin_moment_mu_B": 0, "new_bonds_angstrom": {"As67–As84": 2.56, "As81–As84": 2.56}, "broken_bonds_angstrom": {"In79–As84": 4.38, "As84–In95": 3.97}}, {"eV_higher": 1.16, "net_spin_moment_mu_B": 0, "new_bonds_angstrom": {"As66–As67": 2.54, "As67–As84": 2.51}, "broken_bonds_angstrom": {"In59–As67": 3.74, "As67–In75": 4.04}}, {"eV_higher": 1.43, "net_spin_moment_mu_B": 0, "new_bonds_angstrom": {"As84–As103": 2.49, "As100–Al117": 2.71}, "broken_bonds_angstrom": {"In95–As103": 3.42}}]}}, {"charge": "0", "formation_energy_eV": {"HSE06": 3.13, "HISS": 3.6, "r²SCAN": 3.02}, "in_HSE06": {"net_spin_moment_mu_B": 1, "atoms": [{"atom": "As84", "bonds_angstrom": {"As66": 2.499, "As81": 2.515, "In95": 2.992}, "bond_angles_degrees": [102.1, 102.1, 109.5], "iao_charge": 0.08, "iao_charge_in_the_clean_stack": -0.17}, {"atom": "As67", "bonds_angstrom": {"Ga60": 2.475, "In59": 2.603, "In75": 2.603}, "bond_angles_degrees": [103.1, 107.7, 108.8], "iao_charge": -0.19, "iao_charge_in_the_clean_stack": -0.17}, {"atom": "As66", "bonds_angstrom": {"As84": 2.499, "Ga58": 2.537, "In77": 2.643, "In63": 2.682}, "bond_angles_degrees": [102.4, 103.4, 107.5, 109.1, 114.3, 119.0], "iao_charge": -0.1, "iao_charge_in_the_clean_stack": -0.17}, {"atom": "As81", "bonds_angstrom": {"As84": 2.515, "Ga90": 2.573, "In73": 2.634, "In91": 2.726}, "bond_angles_degrees": [104.8, 104.9, 105.7, 108.2, 110.1, 122.8], "iao_charge": -0.11, "iao_charge_in_the_clean_stack": -0.18}, {"atom": "In79", "bonds_angstrom": {"As71": 2.699, "As87": 2.738, "As68": 2.745, "In95": 3.095}, "bond_angles_degrees": [96.3, 97.7, 100.6, 102.4, 111.4, 139.6], "iao_charge": 0.1, "iao_charge_in_the_clean_stack": 0.25}, {"atom": "Ga92", "bonds_angstrom": {"As83": 2.481, "As100": 2.5, "As97": 2.543, "As99": 2.625}, "bond_angles_degrees": [88.1, 89.9, 100.6, 109.9, 120.5, 142.6], "iao_charge": 0.1, "iao_charge_in_the_clean_stack": 0.08}, {"atom": "Al184", "bonds_angstrom": {"O215": 1.718, "O187": 1.745, "O172": 1.775, "O221": 1.825}, "bond_angles_degrees": [89.3, 90.6, 96.5, 110.2, 129.1, 131.0], "iao_charge": 1.38, "iao_charge_in_the_clean_stack": 1.35}, {"atom": "O214", "bonds_angstrom": {"Al179": 1.791, "Al135": 1.863, "Al113": 1.888}, "bond_angles_degrees": [104.2, 113.8, 127.8], "iao_charge": -0.89, "iao_charge_in_the_clean_stack": -0.86}], "distances_across_the_defect_angstrom": {"As84–As66": 2.5, "As84–As81": 2.51, "As84–As67": 2.85, "As67–As66": 4.0, "As66–As81": 4.09, "As67–As81": 4.33}, "new_bonds_angstrom": {"As66–As84": 2.5, "In79–In95": 3.1, "As81–As84": 2.51, "Ga92–As97": 2.54}, "broken_bonds_angstrom": {"In79–As84": 3.84, "As84–Ga92": 5.35, "Al184–O214": 2.69}, "largest_move_of_a_host_atom_angstrom": {"within 5 Å": 2.13, "beyond": 1.3}, "hirshfeld_spins": {"As67": 0.2, "As84": 0.2, "In79": 0.08, "As98": 0.07}, "hyperfine_couplings_MHz": [{"atom": "In79", "isotope": "In-115", "isotropic": 1287.5, "principal_values": [1269.5, 1270.2, 1322.9]}, {"atom": "As67", "isotope": "As-75", "isotropic": 682.3, "principal_values": [619.0, 622.9, 804.9]}, {"atom": "As84", "isotope": "As-75", "isotropic": 420.0, "principal_values": [360.1, 362.4, 537.6]}, {"atom": "In95", "isotope": "In-115", "isotropic": 86.4, "principal_values": [60.8, 72.6, 125.6]}], "localised_orbitals": [{"eV": 0.45, "spin": "up", "filling": 1.0, "share_on_the_near_atoms": 0.63, "largest_shares": {"As84": 0.17, "As67": 0.16, "In79": 0.09, "As98": 0.06}}, {"eV": 1.0, "spin": "down", "filling": 0.0, "share_on_the_near_atoms": 0.55, "largest_shares": {"As67": 0.13, "As84": 0.13, "In79": 0.07, "In95": 0.06}}], "included_correction_for_periodic_images_eV": 0.0, "near_atoms_angstrom": {"As84": [0.32, -0.08, 0.38], "As67": [-1.23, 1.48, -1.44], "As66": [1.47, -1.47, -1.35], "As81": [-1.27, -1.52, 1.69], "In95": [2.51, 0.4, 2.36], "In73": [-2.84, -2.85, 0.05], "In79": [2.96, 2.72, 0.36], "In75": [-2.85, 2.92, 0.0], "In59": [-2.85, 0.09, -2.93], "Ga58": [0.07, -2.87, -2.94], "Ga60": [0.07, 2.97, -2.92], "In63": [3.04, 0.11, -2.84], "In91": [-2.89, 0.24, 3.0], "In77": [3.19, -2.86, 0.09], "Ga90": [0.23, -3.21, 2.91], "As65": [-1.28, -4.31, -1.48], "As68": [1.52, 4.27, -1.39], "As83": [-1.31, 4.58, 1.34], "As71": [4.64, 1.62, -1.44], "As99": [-2.0, 2.53, 4.15], "Ga92": [-0.13, 4.25, 3.49], "Al135": [0.38, -1.68, 5.87], "As100": [2.16, 4.09, 4.5], "As87": [4.73, 4.56, 1.34], "As97": [-0.8, -5.16, 4.22], "O214": [0.13, -3.21, 6.9], "Al113": [-1.06, -4.64, 6.57], "Al179": [1.79, -3.74, 7.32], "O215": [-0.66, -0.86, 9.04], "O172": [1.68, -2.98, 9.01], "Al184": [0.08, -2.36, 9.45], "O187": [-1.4, -3.19, 9.87], "O221": [0.59, -2.35, 11.2]}}, "change of HSE06's formation energy in a cell of twice the area, eV": 0.16, "higher_forms_without_the_electronic_search": {"HSE06": [{"eV_higher": 0.11, "net_spin_moment_mu_B": 1, "new_bonds_angstrom": {"As66–As84": 2.54, "Ga92–As97": 2.52}, "broken_bonds_angstrom": {"As84–Ga92": 4.95, "Al184–O214": 2.52}}], "r²SCAN": [{"eV_higher": 0.12, "net_spin_moment_mu_B": 1, "new_bonds_angstrom": {"As66–As84": 2.56, "Ga92–As97": 2.52}, "broken_bonds_angstrom": {"As84–Ga92": 4.93, "Al184–O214": 2.52}}, {"eV_higher": 0.39, "net_spin_moment_mu_B": 1, "new_bonds_angstrom": {"As81–As84": 2.54}, "broken_bonds_angstrom": {"In79–As84": 4.4}}, {"eV_higher": 0.56, "net_spin_moment_mu_B": 1, "new_bonds_angstrom": {"As84–As103": 2.49, "As100–Al117": 2.7}, "broken_bonds_angstrom": {"In95–As103": 3.43}}, {"eV_higher": 0.67, "net_spin_moment_mu_B": 1}, {"eV_higher": 0.79, "net_spin_moment_mu_B": 1, "new_bonds_angstrom": {"As66–As67": 2.55, "As67–As84": 2.53}, "broken_bonds_angstrom": {"In59–As67": 3.26, "As67–In75": 3.6}}, {"eV_higher": 0.82, "net_spin_moment_mu_B": 1, "new_bonds_angstrom": {"As81–As97": 2.65}, "broken_bonds_angstrom": {"Al184–O214": 2.6}}]}}, {"charge": "−1", "formation_energy_eV": {"HSE06": 3.49, "HISS": 4.14, "r²SCAN": 3.21}, "in_HSE06": {"net_spin_moment_mu_B": 0, "atoms": [{"atom": "As84", "bonds_angstrom": {"As66": 2.576, "In95": 2.711, "In79": 2.814}, "bond_angles_degrees": [88.7, 102.9, 106.5], "iao_charge": -0.04, "iao_charge_in_the_clean_stack": -0.17}, {"atom": "As67", "bonds_angstrom": {"Ga60": 2.435, "In59": 2.574, "In75": 2.58}, "bond_angles_degrees": [98.6, 105.5, 106.1], "iao_charge": -0.26, "iao_charge_in_the_clean_stack": -0.17}, {"atom": "As66", "bonds_angstrom": {"As84": 2.576, "In77": 2.625, "In63": 2.632, "Ga58": 2.661}, "bond_angles_degrees": [101.4, 102.7, 104.0, 107.4, 108.3, 131.7], "iao_charge": -0.1, "iao_charge_in_the_clean_stack": -0.17}, {"atom": "As81", "bonds_angstrom": {"Ga90": 2.492, "In73": 2.615, "In91": 2.634}, "bond_angles_degrees": [100.0, 101.6, 122.0], "iao_charge": -0.25, "iao_charge_in_the_clean_stack": -0.18}, {"atom": "Ga92", "bonds_angstrom": {"As83": 2.471, "As100": 2.492, "As97": 2.535, "As99": 2.61}, "bond_angles_degrees": [90.6, 90.7, 99.6, 110.1, 121.8, 138.9], "iao_charge": 0.09, "iao_charge_in_the_clean_stack": 0.08}], "distances_across_the_defect_angstrom": {"As84–As66": 2.58, "As84–As67": 3.16, "As84–As81": 3.23, "As67–As66": 3.87, "As66–As81": 4.12, "As67–As81": 4.34}, "new_bonds_angstrom": {"As66–As84": 2.58, "Ga92–As97": 2.54}, "broken_bonds_angstrom": {"As84–Ga92": 4.81}, "largest_move_of_a_host_atom_angstrom": {"within 5 Å": 1.22, "beyond": 1.29}, "localised_orbitals": [{"eV": -0.15, "spin": "both", "filling": 1.0, "share_on_the_near_atoms": 0.47, "largest_shares": {"As81": 0.16, "As84": 0.09, "In79": 0.08, "As71": 0.06}}, {"eV": 0.01, "spin": "both", "filling": 1.0, "share_on_the_near_atoms": 0.58, "largest_shares": {"As67": 0.22, "As84": 0.13, "In95": 0.07, "As56": 0.04}}, {"eV": 1.53, "spin": "both", "filling": 0.0, "share_on_the_near_atoms": 0.47, "largest_shares": {"As84": 0.15, "As66": 0.09, "Ga58": 0.09, "As50": 0.04}}], "included_correction_for_periodic_images_eV": 0.03, "near_atoms_angstrom": {"As84": [1.1, 0.56, 0.62], "As67": [-1.12, 1.48, -1.42], "As66": [1.67, -1.18, -1.19], "As81": [-1.16, -1.43, 1.79], "In95": [2.62, -0.06, 2.79], "Ga58": [0.13, -2.65, -2.77], "In73": [-2.76, -2.76, 0.22], "In79": [2.89, 2.66, 0.06], "In75": [-2.78, 2.91, -0.05], "In59": [-2.82, 0.21, -2.88], "In91": [-2.9, 0.11, 3.02], "Ga60": [0.01, 3.02, -2.93], "In77": [3.23, -2.82, 0.14], "In63": [3.16, 0.15, -2.91], "Ga90": [0.04, -3.27, 2.97], "As65": [-1.24, -4.2, -1.41], "As68": [1.5, 4.38, -1.48], "As83": [-1.28, 4.59, 1.35], "As99": [-2.08, 2.47, 4.17], "Ga92": [-0.21, 4.17, 3.53], "As100": [2.09, 4.01, 4.49], "As97": [-0.84, -5.25, 4.31]}}, "change of HSE06's formation energy in a cell of twice the area, eV": 0.26, "higher_forms_without_the_electronic_search": {"HSE06": [{"eV_higher": 0.18, "net_spin_moment_mu_B": 0, "new_bonds_angstrom": {"As81–As84": 2.53}, "broken_bonds_angstrom": {"In79–As84": 4.47}}], "r²SCAN": [{"eV_higher": 0.17, "net_spin_moment_mu_B": 0, "new_bonds_angstrom": {"As81–As84": 2.54}, "broken_bonds_angstrom": {"In79–As84": 4.42}}, {"eV_higher": 0.32, "net_spin_moment_mu_B": 0}, {"eV_higher": 0.57, "net_spin_moment_mu_B": 0, "new_bonds_angstrom": {"In59–In75": 3.0, "As66–As67": 2.52, "As67–As84": 2.5}, "broken_bonds_angstrom": {"In59–As67": 3.34, "As67–In75": 3.54}}, {"eV_higher": 0.74, "net_spin_moment_mu_B": 0, "new_bonds_angstrom": {"As81–As97": 2.66}}]}}, {"charge": "−2", "formation_energy_eV": {"HSE06": 4.09, "HISS": 4.85, "r²SCAN": 3.47}, "in_HSE06": {"net_spin_moment_mu_B": 1, "atoms": [{"atom": "As84", "bonds_angstrom": {"Ga92": 2.473, "In95": 2.645, "In79": 2.684}, "bond_angles_degrees": [93.5, 94.9, 99.7], "iao_charge": -0.21, "iao_charge_in_the_clean_stack": -0.17}, {"atom": "As67", "bonds_angstrom": {"Ga60": 2.462, "In59": 2.61, "In75": 2.637}, "bond_angles_degrees": [105.7, 111.2, 113.4], "iao_charge": -0.1, "iao_charge_in_the_clean_stack": -0.17}, {"atom": "As66", "bonds_angstrom": {"Ga58": 2.443, "In63": 2.593, "In77": 2.634}, "bond_angles_degrees": [98.2, 103.6, 105.0], "iao_charge": -0.24, "iao_charge_in_the_clean_stack": -0.17}, {"atom": "As81", "bonds_angstrom": {"Ga90": 2.486, "In73": 2.614, "In91": 2.615}, "bond_angles_degrees": [98.7, 98.9, 116.4], "iao_charge": -0.25, "iao_charge_in_the_clean_stack": -0.18}], "distances_across_the_defect_angstrom": {"As84–As81": 3.46, "As84–As67": 3.63, "As84–As66": 3.72, "As67–As66": 3.85, "As66–As81": 3.92, "As67–As81": 4.36}, "largest_move_of_a_host_atom_angstrom": {"within 5 Å": 0.33, "beyond": 0.13}, "hirshfeld_spins": {"As67": 0.51, "As66": 0.08}, "hyperfine_couplings_MHz": [{"atom": "As67", "isotope": "As-75", "isotropic": 324.3, "principal_values": [149.9, 152.2, 670.7]}, {"atom": "As66", "isotope": "As-75", "isotropic": 132.3, "principal_values": [106.8, 108.2, 181.8]}, {"atom": "As84", "isotope": "As-75", "isotropic": 134.8, "principal_values": [123.2, 125.0, 156.4]}, {"atom": "In75", "isotope": "In-115", "isotropic": -107.2, "principal_values": [-121.3, -117.6, -82.7]}], "localised_orbitals": [{"eV": -0.05, "spin": "up", "filling": 1.0, "share_on_the_near_atoms": 0.42, "largest_shares": {"As81": 0.09, "As66": 0.06, "As67": 0.06, "As97": 0.05}}, {"eV": -0.04, "spin": "down", "filling": 1.0, "share_on_the_near_atoms": 0.46, "largest_shares": {"As84": 0.12, "As66": 0.09, "As81": 0.05, "As67": 0.04}}, {"eV": 0.0, "spin": "down", "filling": 1.0, "share_on_the_near_atoms": 0.47, "largest_shares": {"As81": 0.17, "As97": 0.12, "As84": 0.06, "As66": 0.05}}, {"eV": 0.01, "spin": "up", "filling": 1.0, "share_on_the_near_atoms": 0.47, "largest_shares": {"As81": 0.12, "As66": 0.09, "As97": 0.09, "As67": 0.06}}, {"eV": 0.82, "spin": "down", "filling": 0.0, "share_on_the_near_atoms": 0.68, "largest_shares": {"As67": 0.41, "As66": 0.06}}], "included_correction_for_periodic_images_eV": 0.14, "near_atoms_angstrom": {"As84": [1.06, 1.32, 1.31], "As66": [1.32, -1.27, -1.34], "As81": [-1.11, -1.34, 1.73], "As67": [-1.23, 1.61, -1.48], "In73": [-2.7, -2.78, 0.24], "In59": [-2.8, 0.05, -2.87], "In95": [2.7, 0.1, 2.99], "Ga58": [0.24, -2.82, -2.9], "In77": [3.03, -2.75, 0.01], "In75": [-2.82, 2.99, 0.11], "In79": [2.97, 2.87, 0.23], "In63": [3.03, -0.01, -2.83], "Ga92": [0.23, 3.12, 2.79], "In91": [-2.93, 0.04, 3.02], "Ga60": [0.15, 3.01, -2.95], "Ga90": [-0.01, -3.16, 3.0], "As65": [-1.25, -4.23, -1.47], "As68": [1.55, 4.41, -1.46]}}, "change of HSE06's formation energy in a cell of twice the area, eV": 0.12, "higher_forms_without_the_electronic_search": {"r²SCAN": [{"eV_higher": 0.51, "net_spin_moment_mu_B": 1, "new_bonds_angstrom": {"Ga92–As97": 2.56, "As100–Al117": 2.82}, "broken_bonds_angstrom": {"As84–Ga92": 4.24}}]}}, {"charge": "−3", "formation_energy_eV": {"HSE06": 4.62, "HISS": 5.58, "r²SCAN": 3.82}, "in_HSE06": {"net_spin_moment_mu_B": 0, "atoms": [{"atom": "As84", "bonds_angstrom": {"Ga92": 2.474, "In95": 2.628, "In79": 2.697}, "bond_angles_degrees": [92.3, 95.1, 101.1], "iao_charge": -0.19, "iao_charge_in_the_clean_stack": -0.17}, {"atom": "As67", "bonds_angstrom": {"Ga60": 2.43, "In59": 2.58, "In75": 2.591}, "bond_angles_degrees": [98.7, 104.3, 104.4], "iao_charge": -0.24, "iao_charge_in_the_clean_stack": -0.17}, {"atom": "As66", "bonds_angstrom": {"Ga58": 2.441, "In63": 2.59, "In77": 2.605}, "bond_angles_degrees": [98.9, 102.5, 105.5], "iao_charge": -0.25, "iao_charge_in_the_clean_stack": -0.17}, {"atom": "As81", "bonds_angstrom": {"Ga90": 2.49, "In91": 2.619, "In73": 2.625}, "bond_angles_degrees": [98.1, 99.6, 118.0], "iao_charge": -0.25, "iao_charge_in_the_clean_stack": -0.18}], "distances_across_the_defect_angstrom": {"As84–As81": 3.44, "As84–As67": 3.48, "As67–As66": 3.67, "As84–As66": 3.71, "As66–As81": 3.92, "As67–As81": 4.19}, "largest_move_of_a_host_atom_angstrom": {"within 5 Å": 0.34, "beyond": 0.23}, "localised_orbitals": [{"eV": 0.14, "spin": "both", "filling": 1.0, "share_on_the_near_atoms": 0.4, "largest_shares": {"As67": 0.08, "As84": 0.07, "As81": 0.06, "As97": 0.05}}, {"eV": 0.15, "spin": "both", "filling": 1.0, "share_on_the_near_atoms": 0.53, "largest_shares": {"As81": 0.15, "As84": 0.14, "As97": 0.09, "In79": 0.04}}, {"eV": 0.42, "spin": "both", "filling": 1.0, "share_on_the_near_atoms": 0.59, "largest_shares": {"As67": 0.22, "As66": 0.14, "As72": 0.05, "In75": 0.04}}], "included_correction_for_periodic_images_eV": 0.31, "near_atoms_angstrom": {"As84": [1.09, 1.25, 1.37], "As67": [-1.09, 1.43, -1.34], "As66": [1.34, -1.32, -1.3], "As81": [-1.1, -1.38, 1.76], "In73": [-2.7, -2.79, 0.23], "In59": [-2.78, 0.15, -2.82], "In75": [-2.76, 2.92, -0.05], "Ga58": [0.24, -2.82, -2.87], "In95": [2.76, 0.08, 3.02], "In79": [2.94, 2.84, 0.23], "In63": [2.99, -0.03, -2.81], "Ga60": [0.01, 2.95, -2.88], "In77": [3.05, -2.79, 0.0], "Ga92": [0.23, 3.09, 2.78], "In91": [-2.93, 0.04, 2.99], "Ga90": [-0.01, -3.22, 3.03], "As65": [-1.24, -4.25, -1.46], "As68": [1.51, 4.36, -1.46]}}, "change of HSE06's formation energy in a cell of twice the area, eV": 0.06, "higher_forms_without_the_electronic_search": {"r²SCAN": [{"eV_higher": 0.5, "net_spin_moment_mu_B": 0}]}}], "agreement_of_the_functionals": {"formation_energies_of_one_sign": "7 of 7"}, "run_times": ["r²SCAN relaxation in our DFT code, 56 runs (246 to 247 atoms): 162 to 2,847 s each on 16 vCPUs (AMD EPYC, AMD EPYC 9755, Intel Xeon, Intel Xeon 6975P-C, Intel Xeon Platinum 8375C).", "search of the defect's forms with the learned potential PET-MAD, 2 runs (246 atoms): 228 to 494 s each on 16 vCPUs (AMD EPYC, Intel Xeon).", "r²SCAN single point with a search for lower states in our DFT code, 3 runs (246 to 247 atoms): 108 to 740 s each on 32 vCPUs (AMD EPYC, Intel Xeon).", "r²SCAN rough single points on the proposed forms in our DFT code, 8 runs (246 atoms): 128 to 430 s each on 16 vCPUs (AMD EPYC, Intel Xeon).", "r²SCAN relaxation in our DFT code, 18 runs (246 to 247 atoms): 13 to 39 s each on one H100.", "relaxations with a learned potential, and not DFT, 11 runs (246 atoms): 6 to 14 s each on one shared H100.", "r²SCAN single point with a search for lower states in our DFT code, 5 runs (246 atoms): 17 to 20 s each on one H100.", "HSE06 relaxation in our DFT code, 4 runs (246 to 247 atoms): 280 to 944 s each on 32 vCPUs (AMD EPYC, Intel Xeon).", "HSE06 single point with a search for lower states in our DFT code (247 atoms): 54 s on one H200.", "HSE06 relaxation in our DFT code, 14 runs (246 to 493 atoms): 22 to 215 s each on one H100.", "HSE06 single point with a search for lower states in our DFT code, 17 runs (246 atoms): 54 to 103 s each on one H100.", "HISS single point with a search for lower states in our DFT code, 7 runs (246 atoms): 71 to 86 s each on one H100.", "HISS single point with a search for lower states in our DFT code (247 atoms): 81 s on one H200.", "TASK single point with a search for lower states in our DFT code, 7 runs (246 atoms): 17 to 29 s each on one H100.", "TASK single point with a search for lower states in our DFT code (247 atoms): 102 s on 32 vCPUs (AMD EPYC).", "HSE06 relaxation in our DFT code (494 atoms): 60 s on one H200."]}